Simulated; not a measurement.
{"formula": "RhCu3Al6", "space_group": "P3m1", "property": "Bader charges", "method": {"name": "r²SCAN, with Bader's analysis of the density", "program": "our DFT code", "known_error": "In our tests on over 100 crystals, our DFT code's and VASP's mean charges of an element differed by 0.01 e in the median, and by about 0.3 e at most, in perchlorates, where our DFT code's match a calculation with all the electrons."}, "notes": ["Sites are numbered by element in the order of the structure's list, and are given only where an element's atoms differ by 0.05 e or more.", "A Bader charge is not an oxidation state: in a salt it's usually smaller, and in an alloy it also counts how the atoms share the space.", "Our own script averages the atoms' charges, and gives any maximum of the density on a bond between two like atoms of a non-metal or metalloid to those atoms.", "Electrons between the atoms, as in an electride, count as an atom's unless the density has a maximum there."], "values": {"mean_charges_e": {"Rh": -3.87, "Cu": -1.91, "Al": 1.6}, "charges_of_unlike_sites_e": {"Cu1": -2.04, "Cu2": -1.51, "Cu3": -2.18, "Al1": 1.54, "Al2": 1.57, "Al3": 1.36, "Al4": 1.8, "Al5": 1.88, "Al6": 1.46}, "mean_basin_volumes_Å3": {"Rh": 31.2, "Cu": 21.5, "Al": 8.7}}, "structure": {"cell": {"a": 4.138, "c": 9.976}, "sites": [["Rh", "1a", 0, 0, 0], ["Cu", "1a", 0, 0, 0.4966], ["Cu", "1b", "1/3", "2/3", 0.1514], ["Cu", "1b", "1/3", "2/3", 0.6449], ["Al", "1a", 0, 0, 0.2497], ["Al", "1a", 0, 0, 0.7511], ["Al", "1b", "1/3", "2/3", 0.3948], ["Al", "1b", "1/3", "2/3", 0.8954], ["Al", "1c", "2/3", "1/3", 0.053], ["Al", "1c", "2/3", "1/3", 0.5743]], "relaxed_in": "r²SCAN", "starting_structure": "a calculated one, made by putting other elements into a structure from the Materials Project or the Crystallography Open Database and relaxing it with the learned potential PET-OMat"}, "ground_state": {"method": "r²SCAN", "program": "our DFT code", "energy_above_hull_meV_per_atom": 0, "magnetic_order": "none"}, "run_times": {"this_property": ["Our DFT code, r²SCAN single point with Bader charges (10 atoms, 576 k-points): 47 s on 4 vCPUs (AMD EPYC)."]}}